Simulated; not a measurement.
{"formula": "RbNi(SO3)2", "space_group": "R-3", "property": "band gap", "method": {"name": "HSE06, without phonons or spin–orbit coupling", "program": "dft", "known_error": "In our tests HSE06 and r²SCAN disagreed on which magnets are half-metals, as on Co₂MnSi and Co₂FeSi, and we have no test of one spin's gap against measurement."}, "notes": ["HSE06 exaggerates a metal's splitting of the spins, and can make a half-metal of one that really has no such gap, or no moments.", "The calculation keeps the crystal's symmetry, so it could miss a gap that needs orbitals or charges to order, or atoms to pair.", "The remaining notes are on the crystal's structure and ground state.", "r²SCAN+U can choose the wrong magnetic order, or give one to a crystal that really has none."], "caution": "The crystal's structure or ground state is in some doubt; see the notes after the results.", "structure": {"cell": {"a": 5.017, "c": 20.614}, "sites": [["Rb", "3a", 0, 0, 0], ["Ni", "3b", 0, 0, 0.5], ["S", "6c", 0, 0, 0.2472], ["O", "18f", 0.0277, 0.4076, 0.8914]], "relaxed_in": "r²SCAN+U (U = 2.4 eV on Ni)", "starting_structure": "a calculated one from the Alexandria database"}, "values": {"band_gap_eV": 0.0, "gap_of_one_spin_eV": 4.43, "sizes_of_the_largest_moments_within_atomic_spheres_μB": {"Ni": 1.68}}, "ground_state": {"method": "r²SCAN+U", "program": "dft", "energy_above_hull_meV_per_atom": 236, "band_gap_eV": 0.0, "magnetic_order": "ferromagnetic", "kind_of_order_is_decided_in_this_method": false}, "notes_on_the_results": {"notes": ["The bands touch, cross or nearly do, so any gap is under 0.05 eV.", "The band edges aren't followed once the gap has closed, so how far the bands overlap or have crossed is unknown.", "It is a half-metal in HSE06: the minority spin has a gap of 4.43 eV, with the Fermi level about 1.1 eV above the gap's lower edge.", "In r²SCAN+U it is a half-metal too.", "The remaining notes are on the crystal's structure and ground state.", "The magnetic order is undecided, since the lowest states are too close to rank with confidence.", "The crystal comes out as a metal with its U, which suits insulators: a U favours moments, and an order of charges or orbitals that would open a gap can be missed."]}, "run_times": {"this_property": ["HSE06 single point with band energies, 2 runs (10 atoms, 108 k-points, bands at 3 k-points, spin-polarised): 23 to 67 s each on 16 vCPUs.", "PBEsol+U single point, 2 runs (10 atoms, 25 k-points, spin-polarised): 5 s each on 4 vCPUs (Intel Xeon).", "PBEsol+U search for the lowest filling of the orbitals (10 atoms, 25 k-points, spin-polarised, light settings): 4 s on 4 vCPUs (Intel Xeon).", "Together these used 25 vCPU-minutes."]}}